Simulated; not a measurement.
{"property": "core-level binding energies and their shifts (XPS)", "surface": "hydroxylated monoclinic HfO₂(-111), with 2.3 terminal OH and 2.3 bridging OH per nm²", "species": "What this step leaves on the surface.", "step": "Neutral ligand's displacement, on hydroxylated monoclinic HfO₂(-111), with 2.3 terminal OH and 2.3 bridging OH per nm²: a surface O displaces CO from Co(CO)₃(NO)", "equation": "Co(CO)₃(NO) → Co(CO)₂(NO)* + CO", "notation": "A star marks what is bound to the surface. CO is carbonyl and NO is nitrosyl.", "molecules": ["Co(CO)₃(NO), tricarbonyl(nitrosyl)cobalt", "CO, carbon monoxide"], "structure_from": "r²SCAN+rVV10 in our DFT code relaxed it, after a search with a learned potential. In that functional the step's energy is +0.31 eV, where a negative one is downhill. That doesn't show that the step occurs, and the product may have lower forms.", "series": ["Core levels after a step on several surfaces: a surface X displaces CO from Co(CO)₃(NO), changing the surface", "Core levels after a step on hydroxylated monoclinic HfO₂(-111), with 2.3 terminal OH and 2.3 bridging OH per nm²: a surface O displaces CO from a precursor of Co, changing the rest of the precursor"], "slab": "The slab was cut from the bulk crystal, with 3 trilayers, of which the lowest is held. Water was split on it, at places that were sought with the learned potential PET-MAD and ranked in r²SCAN+rVV10. Its back has the same ending, which is held too. Here its cell has 81 O, 36 Hf, 12 H, Co, 2 C and N in all, on 1.31 nm², which makes 0.76 of the added species per nm². A terminal OH can lean over to bridge two Hf at almost no change of energy, so an adsorbate can move it. On the like face of ZrO₂ every OH is bridging.", "definition": "A binding energy is the energy that takes one electron out of that atom's core shell, with the other electrons relaxed and the nuclei held, as in the main line of an X-ray photoelectron spectrum (XPS). It counts from the clean face's vacuum level, with the substrate's own lines held where they are on the clean face, as spectra are aligned in practice. A measured spectrum counts from the sample's Fermi level, and so lies several eV lower, so it's the distances between the lines here, the substrate's included, that compare with one. A shift is this line less the other, so that a positive one is a higher binding energy. Its initial-state part is the change in the depth of the shell's Kohn–Sham level without a hole, and its final-state part is the rest, which is negative where the hole is better screened. Satellites, multiplets and vibrations are left out.", "method": "Plane-wave PAW DFT in VASP 6.6.1, in r²SCAN, HSE06 and PBEsol, all on that one structure, with a cutoff of 450 eV, real-space projectors, Gaussian smearing of 0.05 eV, the Γ point, and the Coulomb kernel cut off across the vacuum. The PAW files are O, Hf_sv_GW, H, Co, C and N_GW. Each energy is the difference of two self-consistent total energies, with and without the hole (ΔSCF). The hole is spherical and has no spin, and the rest of the core is frozen. The runs have no spin. The electron leaves the slab. Our own classical correction turns the thin slab, with a hole in every cell, into a thick solid with one hole. It treats the hole as a charge in a layered dielectric (after Komsa and Pasquarello, Phys. Rev. Lett. 110, 095505, 2013), whose permittivity is the slab's own answer to a field in r²SCAN. With a hole the bands' fillings are held, with few or no empty bands, so VASP's warnings of too few bands and of their order are expected. The energy is minimised until a step gains under 3 meV, or for at most 16 steps (twice, if those still gain over 30), in PBEsol from the ground state's orbitals, and then in each other functional from the last one's. That aims at the state which grows out of the ground state, though where the hole pulls an empty level down, electrons can drift into it. Charges are Bader's, from critic2, and count the hole's own. They're only a rough guide to a shift, since a hole makes its atom's basin swell, and the border between two atoms of one element moves easily. So a species' gain of Bader electrons overstates what the hole draws from the slab, most of all where its atom is bonded to the surface. A bond here is a distance within about 0.4 Å of the sum of two covalent radii.", "scale": "The calculation gives only differences, so each functional is made to match one measured line of each element, which no shift depends on: Co 2p3/2 at 778.06 eV from the Fermi level in CoTe₂ (as given by Shelke et al., 2025), with HSE06 made to match r²SCAN on CoCp(CO)2 gas instead; O 1s at 539.9 eV in H2O gas (as given by Ozaki et al., 2016); N 1s at 405.52 eV in NH3 gas (as given by Jana and Herbert, 2023); C 1s at 290.84 eV in CH4 gas (as given by Wang and Chong, 2025); Hf 4f7/2 at 14.2 eV from the Fermi level in hafnium (as given by the X-Ray Data Booklet), with HSE06 made to match r²SCAN on HfCl4 gas instead. ", "known_errors": "Our lab check was on OH, water and small molecules on oxides, half of them on TiO₂. r²SCAN missed 14 measured shifts between two lines of one element in one sample by 0.30 eV on average, or 11% of their mean size (HSE06 by 0.31 eV and PBEsol by 0.29 eV), and by 1.1 at most, and had the right sign in 14 of the 14 of 0.2 eV or more. It missed 4 distances between lines of unlike elements by 0.34 eV on average, or 0.16% (HSE06 by 0.26 eV and PBEsol by 0.53 eV), and by 0.5 at most. That met our own marks. It had no case like this one, with such a species on this sort of substrate, so these values' errors may be larger. A transition metal's own line in a compound is less sure: r²SCAN missed 6 measured shifts of Ti, Cr, Fe and Co between gases by 0.45 eV on average, or 18% (HSE06 by 0.30 eV). The scale of Co and Hf is set in a metallic crystal, and carries over to other materials less well. On such scales r²SCAN's binding energies of gases were off from measurements by -0.1 to +0.1 eV for Sn, -1.2 to -0.3 eV for Ti, -1.1 to -0.3 eV for Cr, +0.3 to +0.4 eV for Fe and +0.2 to +0.9 eV for Co (at most 0.3%), and no other element was tested. A distance between such a line and another element's has that error too, and shifts between like compounds should be surer. On the molecules by which we chose the PAW files, r²SCAN's shifts differed on average from those of all-electron PySCF, whose whole core relaxes, by 0.04 eV for Co (5%; 2 molecules; 0.17 eV in the final-state part alone), 0.03 eV for O (2%; 8 molecules; 0.05 eV in the final-state part alone), 0.04 eV for N (1%; 8 molecules; 0.02 eV in the final-state part alone), 0.05 eV for C (1%; 10 molecules; 0.03 eV in the final-state part alone) and 0.04 eV for Hf (2%; 3 molecules; 0.25 eV in the final-state part alone). In tests on a few insulators and semiconductors, a line moved by 0.03 eV on average and 0.16 at most with the holes twice as far apart, at the same coverage (21 holes, in PBEsol); by 0.03 eV on average and 0.10 at most with a thicker slab (9 holes, in PBEsol); by 0.01 eV on average and 0.08 at most with a finer k-mesh (15 holes, in PBEsol); by 0.03 eV on average and 0.13 at most with a cutoff of 600 eV and exact projectors (9 holes, in r²SCAN). Between our thin slabs of one compound, the distance of the substrate's own lines from each other varies by up to about 0.4 eV (0.7 in SrTiO₃). No shift of a surface species from a free molecule was checked against measurements, and such a one also has the error of the face's vacuum level. The lines are for this coverage, and include the field of the species in the other cells. In three PBEsol tests outside metals, a quarter of the coverage moved a line by 0.14 to 0.37 eV, or 14 to 27% of the species' change to the vacuum level. A line also depends on its structure: bonds 0.02 Å shorter moved one molecule's Hf 4f by 0.22 eV.", "substrate": {"about": "Its own lines are of a hole on one atom near the clean slab's middle, which is only 5 Å under its outermost atoms, moved by their initial-state shifts to the mean of that element's atoms there.", "binding_energy_eV": {"Hf 4f7/2": {"r²SCAN": 21.33, "HSE06": 21.31, "PBEsol": 20.97}, "O 1s": {"r²SCAN": 535.2, "HSE06": 535.2, "PBEsol": 535.35}}, "standard_deviation_of_those_atoms'_levels_in_r²SCAN_eV": {"Hf": 0.05, "O": 0.21}, "electronic_permittivity_in_the_slab's_middle_in_r²SCAN": 4.5, "change_of_the_vacuum_level_from_the_clean_face's_in_r²SCAN_eV": 0.37}, "lines": [{"line": "Co 2p3/2", "atom": "Co1", "which_is": "Co in C2CoNO3, bonded to N and 2 C, and to O of the surface", "atoms_like_it_with_itself": 1, "bond_lengths_ang": {"N": [1.64], "C": [1.77, 1.78], "surface O": [1.99]}, "height_over_the_clean_face's_outermost_heavy_atom_ang": 0.8, "binding_energy_eV": {"r²SCAN": 785.79, "HSE06": 785.71, "PBEsol": 785.69}, "shifts": [{"from": "free Co(CO)3(NO)'s Co bonded to N and 3 C", "eV": {"r²SCAN": -1.98, "HSE06": -1.86, "PBEsol": -2.0}, "initial-state_part_in_r²SCAN_eV": -0.89, "final-state_part_in_r²SCAN_eV": -1.09}], "in_r²SCAN": {"bader_charge_without_and_with_the_hole_e": [0.71, 0.61], "species'_gain_of_bader_electrons_with_the_hole": 0.22, "correction_for_the_hole's_images_already_included_eV": 2.72}}, {"line": "O 1s", "atom": "O2", "which_is": "O in C2CoNO3, bonded to N", "atoms_like_it_with_itself": 1, "bond_lengths_ang": {"N": [1.16]}, "height_over_the_clean_face's_outermost_heavy_atom_ang": 1.8, "binding_energy_eV": {"r²SCAN": 538.3, "HSE06": 538.03, "PBEsol": 538.45}, "shifts": [{"from": "the substrate's own line", "eV": {"r²SCAN": 3.1, "HSE06": 2.83, "PBEsol": 3.1}, "initial-state_part_in_r²SCAN_eV": 3.1, "final-state_part_in_r²SCAN_eV": 0.0}, {"from": "free Co(CO)3(NO)'s O bonded to N", "eV": {"r²SCAN": -1.95, "HSE06": -1.93, "PBEsol": -1.94}, "initial-state_part_in_r²SCAN_eV": -0.72, "final-state_part_in_r²SCAN_eV": -1.23}], "in_r²SCAN": {"bader_charge_without_and_with_the_hole_e": [-0.45, -0.41], "species'_gain_of_bader_electrons_with_the_hole": 0.25, "correction_for_the_hole's_images_already_included_eV": 2.71}}, {"line": "N 1s", "atom": "N3", "which_is": "N in C2CoNO3, bonded to O and Co", "atoms_like_it_with_itself": 1, "bond_lengths_ang": {"O": [1.16], "Co": [1.64]}, "height_over_the_clean_face's_outermost_heavy_atom_ang": 1.2, "doubt": "Its energy was slow to settle, probably as electrons drifted into a level that the hole pulls down. So every functional's value may include some or all of that transfer, and a measured line may be split, or lie higher. ", "binding_energy_eV": {"r²SCAN": 406.63, "HSE06": 406.8, "PBEsol": 406.7}, "shifts": [{"from": "free Co(CO)3(NO)'s N bonded to O and Co", "eV": {"r²SCAN": -1.89, "HSE06": -1.88, "PBEsol": -1.87}, "initial-state_part_in_r²SCAN_eV": -0.55, "final-state_part_in_r²SCAN_eV": -1.34}], "in_r²SCAN": {"bader_charge_without_and_with_the_hole_e": [0.07, -0.33], "species'_gain_of_bader_electrons_with_the_hole": 0.27, "correction_for_the_hole's_images_already_included_eV": 2.65}}, {"line": "C 1s", "atom": "C4", "which_is": "C in C2CoNO3, bonded to O and Co", "atoms_like_it_with_itself": 2, "bond_lengths_ang": {"O": [1.15], "Co": [1.78]}, "height_over_the_clean_face's_outermost_heavy_atom_ang": 1.2, "doubt": "Its energy was slow to settle, probably as electrons drifted into a level that the hole pulls down. So every functional's value may include some or all of that transfer, and a measured line may be split, or lie higher. ", "binding_energy_eV": {"r²SCAN": 292.04, "HSE06": 292.55, "PBEsol": 292.0}, "shifts": [{"from": "free Co(CO)3(NO)'s C bonded to O and Co", "eV": {"r²SCAN": -1.83, "HSE06": -1.73, "PBEsol": -1.85}, "initial-state_part_in_r²SCAN_eV": -0.56, "final-state_part_in_r²SCAN_eV": -1.27}], "in_r²SCAN": {"bader_charge_without_and_with_the_hole_e": [0.91, 0.39], "species'_gain_of_bader_electrons_with_the_hole": 0.21, "correction_for_the_hole's_images_already_included_eV": 2.71}}, {"line": "O 1s", "atom": "O5", "which_is": "O in C2CoNO3, bonded to C", "atoms_like_it_with_itself": 2, "bond_lengths_ang": {"C": [1.15]}, "height_over_the_clean_face's_outermost_heavy_atom_ang": 1.7, "binding_energy_eV": {"r²SCAN": 538.23, "HSE06": 538.38, "PBEsol": 538.21}, "shifts": [{"from": "the substrate's own line", "eV": {"r²SCAN": 3.03, "HSE06": 3.19, "PBEsol": 2.86}, "initial-state_part_in_r²SCAN_eV": 2.22, "final-state_part_in_r²SCAN_eV": 0.81}, {"from": "free Co(CO)3(NO)'s O bonded to C", "eV": {"r²SCAN": -1.85, "HSE06": -1.75, "PBEsol": -1.88}, "initial-state_part_in_r²SCAN_eV": -0.59, "final-state_part_in_r²SCAN_eV": -1.26}], "in_r²SCAN": {"bader_charge_without_and_with_the_hole_e": [-1.14, -0.68], "species'_gain_of_bader_electrons_with_the_hole": 0.2, "range_of_the_like_atoms'_initial-state_shifts_from_this_one_eV": [0.0, 0.08], "correction_for_the_hole's_images_already_included_eV": 2.72}}, {"line": "O 1s", "atom": "O6", "which_is": "surface O bonded to 3 Hf, and to Co of the species", "atoms_like_it_with_itself": 1, "bond_lengths_ang": {"Hf": [2.1, 2.14, 2.3], "species Co": [1.99]}, "height_over_the_clean_face's_outermost_heavy_atom_ang": -1.2, "binding_energy_eV": {"r²SCAN": 535.66, "HSE06": 535.63, "PBEsol": 535.8}, "shifts": [{"from": "the substrate's own line", "eV": {"r²SCAN": 0.45, "HSE06": 0.43, "PBEsol": 0.45}, "initial-state_part_in_r²SCAN_eV": 0.51, "final-state_part_in_r²SCAN_eV": -0.06}], "in_r²SCAN": {"bader_charge_without_and_with_the_hole_e": [-1.3, -0.82], "correction_for_the_hole's_images_already_included_eV": 2.4}}], "agreement_of_the_functionals": {"shifts_whose_sign_they_agree_on": 8, "shifts_whose_sign_they_disagree_on": 0, "their_mean_span": "0.13 eV, or 6% of the shifts' mean size"}, "clean_face's_top_atoms'_binding_energies_in_r²SCAN_eV": ["O bonded to H and Hf, 0.0 Å deep: 535.96", "O bonded to H and 2 Hf, 0.6 Å deep: 536.22", "O bonded to 3 Hf, 1.3 Å deep: 534.75", "O bonded to 3 Hf, 1.2 Å deep: 535.15", "O bonded to 4 Hf, 2.8 Å deep: 535.51", "O bonded to 3 Hf, 2.0 Å deep: 534.75", "O bonded to 3 Hf, 1.7 Å deep: 535.11", "O bonded to 3 Hf, 3.2 Å deep: 535.19"], "structure": {"about": "In Å, with z along the outward normal. The atoms with lines are numbered, and the rest of the species and the slab's nearest atoms follow.", "cell_ang": [[11.87, 0.0, 0.0], [-4.945, 11.033, 0.0], [0.0, 0.0, 24.0]], "atoms": ["Co1 0.00 0.00 0.00", "O2 0.54 -2.51 1.06", "N3 0.36 -1.53 0.46", "C4 1.22 1.22 0.44", "O5 1.96 1.93 0.95", "O6 -0.43 0.19 -1.93", "C -1.40 0.57 0.93", "O -2.22 0.89 1.65", "Hf -2.22 0.18 -3.03", "Hf 0.85 1.73 -2.68", "Hf 0.71 -1.74 -2.43", "O 1.92 -0.12 -2.75", "O -1.10 -1.64 -3.56", "O -1.23 2.15 -3.43", "H -2.73 1.97 -1.03", "O 2.43 -2.51 -1.43", "H 2.92 -1.76 -1.00", "H -1.84 -3.85 -0.20", "O -3.24 1.21 -1.42", "O 3.67 -0.21 -0.78", "H -1.18 3.44 -0.22", "O 0.91 1.51 -4.65", "O -0.25 -3.63 -2.11", "O -1.96 3.47 -0.79", "O -3.42 -1.41 -2.51", "H 4.45 -0.22 -0.22", "O 2.86 2.26 -2.50", "O -1.89 0.29 -5.16"]}, "run_times": ["the ground state of a slab in VASP, in PBEsol and then r²SCAN and then HSE06, with its answer to a field (133 atoms): 3,831 s on 16 vCPUs (AMD EPYC).", "a core hole of a slab in VASP, in PBEsol and then r²SCAN and then HSE06, 6 runs (133 atoms): 1,848 to 3,152 s each on 16 vCPUs (AMD EPYC, Intel Xeon)."]}